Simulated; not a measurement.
{"formula": "GdSi2", "space_group": "P6/mmm", "property": "electric field gradients and quadrupole couplings", "method": {"name": "r²SCAN", "program": "dft", "known_error": "In our tests on 74 crystals, none a known magnet or with a U, 83 quadrupole couplings lay typically 10% from the measured ones, but small ones can be far off, and in four salts with nearly degenerate d orbitals Fe's Mössbauer splittings were mostly 1.6 to 3 times too large."}, "notes": ["The gradients are for atoms at rest. Vzz is the tensor's principal value of largest size. A coupling is the size of eQVzz/h, for the isotope's tabulated quadrupole moment Q (Stone, IAEA, INDC(NDS)-0833, 2021).", "Spin–orbit coupling is left out, which can move the gradients at and beside Gd. In our tests it moved some heavy elements' by next to nothing, and Bi's in Bi₂Se₃ by over half.", "The gradient at Gd is less sure than the known error says: in our tests on three metals, Gd's was 0.4 to 1.6 times the measured one.", "The gradients are those of the magnetic state, whose order, uneven filling of the orbitals or slight distortion can give a site a gradient or an asymmetry that the structure's symmetry forbids. Where it makes a site's atoms differ, the largest is given. An NQR line leaves out the hyperfine field of that order, which would split it.", "The remaining notes are on the crystal's structure and ground state.", "r²SCAN can choose the wrong magnetic order in a metal."], "caution": "Some of these results are doubtful; see the notes after them.", "structure": {"cell": {"a": 4.061, "c": 4.058}, "sites": [["Gd", "1a", 0, 0, 0], ["Si", "2d", "1/3", "2/3", 0.5]], "relaxed_in": "r²SCAN", "starting_structure": "a calculated one from the Materials Project"}, "values": {"sites": {"Gd": {"Vzz_1e21_V_per_m2": -3.35, "asymmetry": 0.0, "Vzz_axis": "along c", "isotope": "155Gd", "quadrupole_coupling_size_MHz": 103, "highest_NQR_line_MHz": 51.5}, "Si": {"Vzz_1e21_V_per_m2": -2.19, "asymmetry": 0.0}}}, "ground_state": {"method": "r²SCAN", "program": "dft", "energy_above_hull_meV_per_atom": 46, "magnetic_order": "antiferromagnetic"}, "notes_on_the_results": {"notes": ["At Si, a coarser mesh of k-points may change the gradient by up to a quarter, or by 0.04 × 10²¹ V/m² where it is small.", "The remaining notes are on the crystal's structure and ground state.", "Another structure of this formula, one from the Materials Project in space group I4_1/amd, lies 5 meV per atom below the crystal."]}, "run_times": {"this_property": ["r²SCAN single point with electric field gradients, 2 runs (6 atoms, spin-polarised): 14 s (2,048 k-points) and 18 s (4,000 k-points) on 16 vCPUs (AMD EPYC)."]}}